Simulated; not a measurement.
{"what": "The least recoil energy that knocks GeO off a surface, as in sputtering and in the ion step of plasma atomic layer etching", "surface": "bare Ge(100), with buckled dimers (p(2×2)), then modified (added O: 24 in the cell, or 18.8 per nm²)", "kick": "It's given to the group GeO, led by its Ge, with ligands that it shared with its neighbours, along the outward normal. All its atoms get the same velocity, whereas a real collision usually hits one. Of a recoil of the Ge alone, only 82% would be the motion of the group as a whole, so its threshold could be quite different.", "series": "Other records change the material, its ending, the modifier, its coverage, the kicked atoms or the angle.", "method": "Born–Oppenheimer molecular dynamics in plane-wave PAW DFT, with r²SCAN in VASP, a cutoff of 400 eV and no dipole correction. It has a shifted 2×2 mesh, Gaussian smearing of 0.08 eV, whose free energy it follows, and the PAW files Ge, H and O.", "search": "The kicked atoms are given one common velocity, and the rest start still, at 0 K. Velocity Verlet moves them on VASP's forces, with no thermostat and a time step that keeps each move under about 0.1 Å. As bonds stretch, the electrons are solved again from spin-polarised starts, and a lower state is taken. A trial near the threshold then goes back to about where that state became the lower. The energy that it still gains is added to the outward motion of the kicked atoms and their ligands. A trial ends once the leading atom has turned back, or has come clear, with whatever it carries, by 2.5 Å more than the covalent radii's sum and at least 4 Å, or by 0.8 Å less once it's over the whole slab and pulled by under 0.2 eV/Å. One that does neither in 1.6 ps or 700 steps, or that nears the slab's next image, counts as not leaving. One that is clear counts as leaving if it has energy to spare. That is its kinetic energy along the normal, less the binding that remains and the numerical drift of the total energy, of which a hot molecule, or one with atoms that weren't kicked, is charged only its rise's share. The binding comes from the slab and the fragment calculated apart, each neutral and as it stands. Kicks are tried until one that takes it off and one that doesn't lie within 6%. That assumes that a stronger kick never does less, which can fail where the atom runs into others or can take them with it. Where that seemed likely, a weaker kick was tried too.", "limits": "This is one site and one direction, and counts only the first flight. What leaves is taken to be neutral, and the electrons stay in their lowest state that was found. Their total spin is free to change, which a real flight may be too quick for, and would then cost more. There are no vibrations, which would spread the threshold, and no spin–orbit coupling, which would lower it for a heavy open-shell atom. It isn't the ion energy at which sputtering begins, since an ion passes on only part of its energy, and that has to be turned outwards.", "check_against_measurements": "Three thresholds in r²SCAN were checked against electron-beam damage. A threshold's largest part is the energy to free an atom, which was checked by 24 elements' cohesive energies, without zero-point or spin–orbit terms. In r²SCAN those are a mean of 0.36 eV (6%) off, and the differences between elements 0.51 eV (25%), of which 94% have the right sign. The three thresholds meet the marks that were set beforehand, but those differences miss theirs, of 20%, so a comparison between elemental solids is rough. Ge's own cohesive energy is 3.89 eV, 0.8% over its sublimation enthalpy at 298 K (CODATA, 1989). Its bonds to other elements weren't checked.", "slab": "Ge₅₆H₁₆O₂₄, over 128 Å². The slab was cut from the bulk crystal, with 7 atomic layers and an H-capped back. The lowest 2 layers and their H are held. Of the surface before its modification: The p(2×2) buckling stands in for the real face's closely related c(4×2). The modified layer is the lowest, in r²SCAN+rVV10 in our DFT code, of those that learned potentials proposed after 15,293 trial structures. A plasma leaves a layer that is less ordered, and often thicker. Its lattice is r²SCAN+rVV10's, from our DFT code. Its free atoms were relaxed in r²SCAN in VASP, to a largest force of 0.04 eV/Å.", "threshold_in_r²SCAN": {"eV": 17.7, "between_eV": [17.26, 18.21], "found": "as the middle of those two kicks, to within 2.7%", "the_Ge_leaves_just_above_it_as": "GeO₂"}, "the_kicked_atoms": {"about": "In r²SCAN, before the kick. Bonds are judged by distance, up to 1.25 times the covalent radii's sum, but none is counted between a compound's cations, and only one for an H on a non-metal. Bader's charges scatter by about 0.1 e between like atoms, and divide a bond between the host's own atoms unreliably.", "kicked_mass_Da": 88.6, "depth_of_the_Ge_under_the_highest_atom_Å": 1.11, "bonds_to_the_rest_Å": {"Ge–O": [1.77, 1.78, 1.78], "O–Ge": [1.83]}, "bonds_within_the_group_Å": {"Ge–O": [1.74]}, "Bader_charges_e": {"the_kicked_Ge": 2.32, "the_whole_group": 1.13, "mean_of_the_atoms_that_hold_it": {"Ge": 1.31, "O": -1.17}}, "the_slab's_gap_on_these_k_points_eV": 1.46}, "frozen_removal_energy": {"about": "The energy to take the kicked atoms far away with every atom frozen, theirs and the slab's, as single points on the r²SCAN structure. The slab and the free atoms are each neutral, and each the lowest that a few starting spins led to. The other methods start from r²SCAN's electronic states, and only rVV10 has long-range dispersion. Nothing relaxes, so it's more than a desorption energy.", "eV": {"r²SCAN": 11.24, "r²SCAN+rVV10": 11.45, "PBEsol": 10.87, "RPBE": 9.07, "HSE06": 11.44}, "the_methods": "agree that it costs energy", "spread_eV": 2.37, "spread_%_of_r²SCAN's": 21.1, "moments_in_r²SCAN_μB": {"free GeO": 0, "the slab that is left": 2.0}}, "trials_in_r²SCAN": [{"kick_eV": 16.04, "outcome": "the Ge turned back", "after_fs": 148, "steps_calculated": 69, "highest_rise_of_the_group's_centre_Å": 3.05, "drift_of_the_total_energy_%_of_the_kick": 1.8}, {"kick_eV": 17.26, "outcome": "the Ge turned back", "after_fs": 165, "steps_calculated": 79, "highest_rise_of_the_group's_centre_Å": 3.47, "gained_by_changes_of_spin_state_eV": 0.01, "drift_of_the_total_energy_%_of_the_kick": 1.9}, {"kick_eV": 18.21, "outcome": "GeO₂ leaves", "after_fs": 218, "steps_calculated": 99, "highest_rise_of_the_group's_centre_Å": 4.73, "kinetic_energy_along_the_normal_eV": 0.46, "binding_that_remains_eV": 0.2, "spare_eV": 0.1, "gained_by_changes_of_spin_state_eV": 0.01, "drift_of_the_total_energy_%_of_the_kick": 1.6}, {"kick_eV": 20.05, "outcome": "GeO₂ leaves", "after_fs": 125, "steps_calculated": 60, "highest_rise_of_the_group's_centre_Å": 4.72, "kinetic_energy_along_the_normal_eV": 3.75, "binding_that_remains_eV": 0.18, "spare_eV": 3.43, "gained_by_changes_of_spin_state_eV": 0.01, "drift_of_the_total_energy_%_of_the_kick": 0.8}], "the_slowest_flight_that_left": {"about": "In r²SCAN, after the kick of 18.21 eV. The rise, the kinetic energy and the pull are along the normal, for the centre of mass of the kicked atoms with any ligands that hung on them, less any that have broken away. Their moment is that within the PAW spheres, which hold only part of it.", "columns": ["fs", "rise_Å", "kinetic_energy_eV", "the_cell's_potential_energy_eV", "pull_back_eV_per_Å", "moment_μB"], "rows": [[8.5, 0.52, 16.3, 1.84, 5.17, 0.0], [17.42, 1.03, 13.36, 4.44, 6.33, 0.0], [27.17, 1.52, 10.19, 6.76, 6.41, 0.0], [38.78, 2.02, 6.97, 9.17, 6.39, 0.0], [52.98, 2.51, 4.01, 10.76, 5.53, 0.0], [73.33, 3.01, 1.98, 11.79, 2.35, 0.14], [100.11, 3.51, 1.32, 12.61, 1.1, 0.04], [134.23, 4.01, 0.67, 12.29, 1.22, 0.0], [181.9, 4.52, 0.32, 13.1, 0.67, 0.0]], "hardest_pull_eV_per_Å": 6.49, "at_a_rise_of_Å": 1.28, "as_GeO₂_comes_clear": {"angle_from_the_normal_deg": 56, "kinetic_energy_of_its_sideways_motion_eV": 1.01, "kinetic_energy_of_its_rotation_and_vibration_eV": 1.3, "kinetic_energy_of_the_slab_eV": 2.59, "largest_move_of_an_atom_of_the_slab_Å": 2.17}}, "tests_of_the_method": {"The frozen removal energy in r²SCAN on a Γ-centred 3×3 mesh": {"eV": 11.25, "difference_eV": 0.0, "difference_%": 0.0}}, "structure": {"about": "In Å, with atoms counted from 0.", "cell": [[11.313, 0.0, 0.0], [0.0, 11.313, 0.0], [0.0, 0.0, 26.1]], "symbols": ["Ge", "Ge", "Ge", "Ge", "Ge", "Ge", "Ge", "Ge", "Ge", "Ge", "Ge", "Ge", "Ge", "Ge", "Ge", "Ge", "H", "H", "H", "H", "H", "H", "H", "H", "H", "H", "H", "H", "H", "H", "H", "H", "Ge", "Ge", "Ge", "Ge", "Ge", "Ge", "Ge", "Ge", "Ge", "Ge", "Ge", "Ge", "Ge", "Ge", "Ge", "Ge", "Ge", "Ge", "Ge", "Ge", "O", "O", "O", "O", "Ge", "Ge", "Ge", "Ge", "Ge", "Ge", "Ge", "Ge", "Ge", "Ge", "Ge", "Ge", "Ge", "Ge", "Ge", "Ge", "Ge", "Ge", "Ge", "Ge", "O", "O", "O", "O", "O", "O", "O", "O", "O", "O", "O", "O", "O", "O", "O", "O", "O", "O", "O", "O"], "positions": [[8.485, 5.657, 2.938], [0.0, 8.485, 2.938], [8.485, 0.0, 2.938], [0.0, 2.828, 2.938], [2.828, 5.657, 2.938], [5.657, 8.485, 2.938], [2.828, 0.0, 2.938], [5.657, 2.828, 2.938], [9.899, 4.243, 4.352], [1.414, 7.071, 4.352], [9.899, 9.899, 4.352], [1.414, 1.414, 4.352], [4.243, 4.243, 4.352], [7.071, 7.071, 4.352], [4.243, 9.899, 4.352], [7.071, 1.414, 4.352], [7.63, 4.815, 2.007], [9.34, 6.498, 2.007], [0.842, 9.34, 2.007], [10.472, 7.63, 2.007], [7.648, 10.459, 2.0], [9.322, 0.855, 2.0], [10.459, 1.992, 2.0], [0.855, 3.665, 2.0], [1.992, 4.802, 2.0], [3.665, 6.511, 2.0], [4.802, 7.648, 2.0], [6.511, 9.322, 2.0], [1.974, 10.472, 2.007], [3.683, 0.842, 2.007], [4.815, 1.974, 2.007], [6.498, 3.683, 2.007], [0.001, 5.605, 5.746], [2.861, 8.497, 5.725], [11.277, -0.008, 5.804], [2.825, 2.878, 5.794], [1.395, 4.253, 7.287], [4.171, 7.076, 7.237], [1.518, 9.949, 7.144], [4.322, 1.46, 7.108], [2.231, 6.23, 8.563], [5.732, 8.318, 8.679], [2.985, 0.05, 8.536], [6.113, 2.486, 8.407], [1.876, 2.915, 12.486], [6.914, 6.577, 10.017], [4.195, 9.751, 9.879], [8.292, -0.066, 10.893], [5.706, 4.588, 10.85], [10.424, 7.601, 14.147], [4.733, -1.261, 13.035], [7.892, 2.755, 12.061], [8.492, 3.002, 10.397], [5.233, 3.183, 9.829], [4.28, 5.398, 11.544], [4.742, 10.608, 11.345], [-5.656, -0.052, 5.746], [-2.796, 2.84, 5.725], [5.62, -5.665, 5.804], [-2.832, -2.778, 5.794], [-4.262, -1.403, 7.287], [-1.485, 1.419, 7.237], [-4.138, 4.292, 7.144], [-1.335, -4.196, 7.107], [-3.426, 0.573, 8.563], [0.075, 2.661, 8.679], [-2.671, -5.607, 8.536], [0.457, -3.171, 8.407], [-3.78, -2.743, 12.484], [1.257, 0.921, 10.017], [-1.461, 4.094, 9.878], [2.636, -5.722, 10.894], [0.049, -1.068, 10.85], [4.77, 1.946, 14.148], [-0.925, -6.916, 13.034], [2.234, -2.902, 12.061], [2.835, -2.655, 10.397], [3.311, 2.785, 13.471], [6.454, 3.765, 12.271], [1.942, -7.356, 11.044], [-1.257, -5.493, 13.985], [-0.424, -2.474, 9.829], [-2.201, -8.144, 13.254], [-1.378, -0.26, 11.544], [-0.913, 4.952, 11.343], [-2.345, -2.868, 13.471], [7.238, 6.991, 11.74], [0.797, -1.892, 12.271], [3.453, -2.484, 13.256], [-3.717, -1.698, 11.044], [-5.096, -2.113, 13.494], [7.492, 1.029, 12.091], [1.836, -4.628, 12.091], [4.411, 0.162, 13.987], [0.564, -7.76, 13.494], [1.578, 1.336, 11.742]], "held_atoms": [0, 1, 2, 3, 4, 5, 6, 7, 8, 9, 10, 11, 12, 13, 14, 15, 16, 17, 18, 19, 20, 21, 22, 23, 24, 25, 26, 27, 28, 29, 30, 31], "kicked_atoms": [50, 93], "direction_of_the_kick": [0, 0, 1], "moves_of_over_0.2_Å_by_the_end_of_the_trial_at_18.21_eV": {"Ge 36": [0.08, 0.1, 0.22], "Ge 37": [-0.06, 0.1, 0.29], "Ge 40": [0.09, 0.14, 0.46], "Ge 41": [-0.12, 0.3, 0.39], "Ge 42": [0.08, -0.15, 0.29], "Ge 44": [0.0, 0.4, -0.04], "Ge 45": [-0.12, 0.14, 0.35], "Ge 46": [0.31, 0.64, 1.21], "Ge 47": [0.11, -0.23, 0.36], "Ge 49": [-0.21, 0.22, -0.07], "Ge 50": [-0.14, -2.3, 4.87], "O 53": [-0.14, 0.25, -0.03], "O 54": [0.13, 0.13, 0.42], "O 55": [-0.23, 1.52, -0.27], "Ge 64": [0.04, -0.08, 0.28], "Ge 66": [-0.15, 0.17, 0.22], "Ge 67": [0.11, -0.05, 0.19], "Ge 68": [-0.43, -0.12, 0.53], "Ge 71": [0.17, 0.44, 0.52], "Ge 72": [0.21, -0.14, 0.37], "Ge 73": [0.06, -0.24, -1.32], "Ge 74": [-0.07, 0.17, 0.13], "Ge 75": [0.25, 0.23, 1.33], "O 76": [1.09, 0.55, 1.79], "O 77": [0.26, 0.23, -0.5], "O 78": [-0.19, -0.38, -0.03], "O 79": [-0.17, 0.62, 0.2], "O 80": [0.11, 0.17, 0.16], "O 81": [0.61, -0.25, 0.47], "O 82": [-0.21, 0.34, 0.25], "O 83": [0.01, -0.62, 0.37], "O 84": [-0.17, 0.13, 0.12], "O 85": [-0.42, 0.06, 0.58], "O 86": [0.05, -0.09, 0.34], "O 87": [0.33, 0.28, 0.43], "O 88": [-0.31, 0.03, 1.51], "O 89": [-0.43, 0.16, 0.59], "O 90": [-0.39, -0.33, 4.24], "O 91": [0.39, -0.02, 0.31], "O 92": [0.16, 0.38, 0.48], "O 93": [-1.19, -4.63, 4.11], "O 95": [-0.02, 0.46, -0.09]}}, "run_times": ["r²SCAN relaxation in VASP (96 atoms): 1,605 s on 32 vCPUs (AMD EPYC).", "single point in VASP (r²SCAN), 6 runs (93 to 96 atoms): 134 to 2,159 s each on 32 vCPUs (AMD EPYC, Intel Xeon).", "single points of a free atom or molecule in VASP, in several spin states (r²SCAN), 3 runs (2 to 3 atoms): 88 to 141 s each on 16 vCPUs (AMD EPYC, Intel Xeon).", "a leg of a r²SCAN trajectory in VASP, 18 runs (96 atoms): 498 to 5,554 s each on 32 vCPUs (AMD EPYC, Intel Xeon).", "single points in VASP (r²SCAN, r²SCAN+rVV10, PBEsol, RPBE), 2 runs (94 to 96 atoms): 287 to 963 s each on 32 vCPUs (AMD EPYC, Intel Xeon).", "single points of a free atom or molecule in VASP, in several spin states (r²SCAN, r²SCAN+rVV10, PBEsol, RPBE) (2 atoms): 85 s on 16 vCPUs (AMD EPYC).", "r²SCAN single point in VASP, with Bader's charges by critic2 (96 atoms): 173 s on 32 vCPUs (AMD EPYC).", "single points in VASP (r²SCAN, HSE06), 2 runs (94 to 96 atoms): 1,881 to 6,172 s each on 32 vCPUs (AMD EPYC).", "single points of a free atom or molecule in VASP, in several spin states (r²SCAN, HSE06) (2 atoms): 117 s on 16 vCPUs (AMD EPYC)."]}